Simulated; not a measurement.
{"material": "amorphous Sb₂₂S₇₈", "nominal_atomic_percent": {"S": 78.0, "Sb": 22.0}, "how_its_cells_were_made": "A learned potential (a NEP) cooled 6 melts of about 100 atoms (starting temperature 1200 K) at 0.7 K/ps, under 0.3 GPa, and another, PET-MAD, annealed them. VASP, in r²SCAN+rVV10 without spin, then relaxed each glass's atoms and volume at 0 K. The melts were cooled under a load, which was chosen to bring six trial glasses near their measured densities. So fast a quench leaves more disorder than a real glass has, and the composition may really crystallise or unmix.", "cell": "Number 1 of 6. One cell's values scatter about the glass's.", "atoms_in_the_cell": {"S": 78, "Sb": 22}, "structure": {"method": "A learned potential's quench, last relaxed in r²SCAN+rVV10 by our DFT code.", "cubic_cell_side_angstrom": 13.87, "positions_angstrom": {"S": [[9.26, 13.0, 5.6], [11.99, 8.8, 1.9], [10.8, 8.27, 5.6], [9.55, 6.2, 12.27], [11.11, 13.07, 6.58], [1.13, 6.22, 3.88], [9.82, 11.0, 11.57], [1.41, 8.32, 11.72], [2.86, 9.58, 3.82], [0.51, 11.55, 6.21], [4.99, 9.31, 8.0], [6.33, 9.58, 2.84], [8.96, 8.67, 0.53], [0.65, 12.33, 9.71], [12.69, 13.0, 10.38], [8.45, 9.5, 11.54], [4.5, 0.2, 1.98], [4.34, 4.77, 5.05], [5.46, 8.11, 11.44], [5.73, 4.5, 1.64], [1.17, 1.71, 11.75], [6.85, 4.29, 7.22], [6.97, 12.0, 0.47], [10.06, 5.08, 5.23], [9.73, 4.45, 2.03], [8.4, 10.29, 8.0], [2.58, 4.43, 13.02], [9.48, 13.58, 9.32], [0.29, 1.64, 8.41], [10.53, 2.75, 8.25], [6.27, 2.04, 4.43], [2.93, 13.5, 4.94], [10.16, 4.63, 8.58], [5.91, 11.77, 10.49], [7.96, 1.31, 1.34], [11.09, 3.86, 0.71], [2.24, 7.55, 6.81], [0.23, 3.58, 1.34], [5.64, 1.53, 10.76], [5.64, 13.1, 6.85], [7.68, 7.09, 8.92], [12.03, 8.82, 7.13], [4.49, 12.21, 5.39], [12.92, 0.34, 3.96], [4.15, 7.41, 1.08], [2.03, 4.45, 1.16], [11.16, 8.07, 8.98], [13.52, 5.1, 7.29], [6.73, 1.6, 13.6], [3.11, 4.55, 8.14], [5.29, 4.84, 10.82], [9.99, 8.7, 2.32], [0.33, 7.43, 10.27], [8.77, 4.37, 12.03], [11.54, 5.21, 10.27], [10.51, 0.65, 12.48], [8.29, 6.81, 0.04], [7.27, 7.73, 5.45], [4.58, 6.68, 10.3], [1.54, 13.3, 6.44], [10.5, 3.66, 3.9], [10.39, 11.97, 1.59], [7.38, 1.92, 9.77], [13.2, 0.07, 0.2], [4.1, 0.99, 9.53], [0.26, 11.31, 2.36], [6.84, 5.7, 2.87], [12.1, 3.45, 11.01], [2.95, 2.52, 12.43], [12.73, 5.36, 1.11], [1.42, 2.93, 5.19], [1.72, 11.67, 11.38], [12.46, 8.73, 10.32], [2.53, 9.87, 10.88], [13.3, 6.35, 13.45], [11.52, 6.58, 4.73], [9.04, 11.17, 4.7], [3.49, 10.86, 0.54]], "Sb": [[10.98, 11.68, 9.11], [6.75, 9.51, 9.67], [2.28, 8.95, 1.5], [5.22, 13.46, 13.56], [6.67, 13.85, 3.07], [5.18, 7.5, 3.49], [1.81, 5.2, 6.07], [5.7, 9.7, 0.46], [4.25, 12.41, 8.82], [0.96, 8.42, 4.93], [0.58, 3.41, 10.03], [12.4, 11.91, 4.65], [13.13, 2.79, 6.5], [12.36, 10.97, 0.6], [7.0, 10.19, 5.98], [5.8, 6.82, 7.3], [4.4, 3.04, 3.17], [0.72, 13.75, 2.18], [7.57, 4.53, 9.74], [10.84, 0.47, 1.04], [4.66, 3.08, 6.9], [8.58, 13.32, 11.59]]}}, "density": {"method": "The volume that VASP's r²SCAN+rVV10 gave after the learned potential's quench.", "known_error": "It was about 4% under the measured density in 32 chalcogenide glasses and films.", "g_per_cm3": 3.22}, "thermal_conductivity": {"method": "Calculated by the harmonic theory of Allen and Feldman, in r²SCAN+rVV10 without spin, by our plane-wave PAW DFT code. That relaxed the cell's atoms again at its volume, to 0.003 eV/Å, and found its force constants by perturbation theory, at 300 eV and Γ. They were interpolated to 4×4×4 wavevectors, with the long-ranged forces of the Born charges. A mode's diffusivity sums its couplings to the others by the heat flux, and we gave that sum's delta function a Gaussian's standard deviation of 0.54 meV, which is four spacings of the lower half of the modes. The modes have Bose–Einstein statistics, and the structure is frozen at every temperature. Anharmonicity, the long free paths of sound waves, any electrons' heat and a film's interfaces are left out.", "known_error": "It usually reads low, and it failed its check on changes. For about 35 chalcogenide glasses and films at room temperature, it gave a median of about 0.75 of the measured value, and 0.6 to 1.15 for eight in ten. Most bulk selenides read about 0.7, as did Ge₂Sb₂Te₅, the best-measured film, while one laboratory's films and two Te-rich glasses mostly read high. It followed the changes among bulk Ge–Ga–Se glasses, but among like tellurides it did worse than assuming none. Other temperatures are unchecked, and many such glasses soften or crystallise below 600 K.", "at_300_k_w_per_m_k": 0.184, "along_x_y_and_z_at_300_k_w_per_m_k": [0.178, 0.184, 0.192], "by_temperature_w_per_m_k": {"100 K": 0.157, "150 K": 0.172, "200 K": 0.179, "250 K": 0.182, "300 K": 0.184, "400 K": 0.187, "500 K": 0.188, "600 K": 0.188}}, "run_times": ["r²SCAN+rVV10 relaxation, perturbation theory with a field and Allen–Feldman sums in our DFT code (100 atoms): 456 s on 16 vCPUs (AMD EPYC)."]}